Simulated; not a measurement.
{"formula": "TiAu3Zn", "space_group": "C2/m", "property": "Mössbauer parameters", "of": {"nucleus": "197Au"}, "method": {"name": "r²SCAN", "program": "dft", "known_error": "Those of linear gold(I) were 11 to 38% too small, and those of square-planar gold(III) up to 1.9 mm/s off, most of all where the measured one is near zero. These runs use the DFT code's usual PAW data, as the ground state did."}, "notes": ["The hyperfine field rests on the calculated magnetic order, leaves out its orbital and dipolar parts, which can be as large, and isn't given as a value. It has hardly been tested at this nucleus, and may be several times off.", "Spin–orbit coupling is left out, which can move the gradients at and beside Au. In our tests it moved some heavy elements' by next to nothing, and Bi's in Bi₂Se₃ by over half.", "The gradients are those of the magnetic state, whose order, uneven filling of the orbitals or slight distortion can give a site a gradient or an asymmetry that the structure's symmetry forbids.", "The line was fitted to shifts from −1.47 to +2.45 mm/s, so one outside that range may be further off.", "The remaining notes are on the crystal's structure and ground state.", "r²SCAN can give a metal moments that are too large, or that the real one lacks, and can choose the wrong order."], "structure": {"cell": {"a": 9.285, "b": 4.003, "c": 8.938, "beta": 94.21}, "sites": [["Ti", "4i", 0.1538, 0, 0.0593], ["Au", "4i", 0.0772, 0, 0.3673], ["Au", "4i", 0.2365, 0, 0.7497], ["Au", "4i", 0.4555, 0, 0.1479], ["Zn", "4i", 0.3632, 0, 0.4389]], "relaxed_in": "r²SCAN", "starting_structure": "a calculated one from the Alexandria database"}, "values": {"sites": {"Au1": {"isomer_shift_mm_per_s": null, "quadrupole_splitting_mm_per_s": -1.29, "Vzz_1e21_V_per_m2": -12.2, "asymmetry": 0.11, "Vzz_axis": "at 74° to its shortest bond (to Zn)", "contact_hyperfine_field_T": null}, "Au2": {"isomer_shift_mm_per_s": null, "quadrupole_splitting_mm_per_s": 1.13, "Vzz_1e21_V_per_m2": 9.87, "asymmetry": 0.72, "Vzz_axis": "at 47° to its shortest bond (to Zn)", "contact_hyperfine_field_T": null}, "Au3": {"isomer_shift_mm_per_s": null, "quadrupole_splitting_mm_per_s": -0.47, "Vzz_1e21_V_per_m2": -4.19, "asymmetry": 0.61, "Vzz_axis": "at 32° to its shortest bond (to Zn)", "contact_hyperfine_field_T": null}}}, "ground_state": {"method": "r²SCAN", "program": "dft", "energy_above_hull_meV_per_atom": 78, "magnetic_order": "ferromagnetic"}, "notes_on_the_results": {"notes": ["The parameters are for atoms at rest. Velocities are for the γ ray of 77.3 keV. The splitting has the sign of eQVzz, for the ground level's tabulated quadrupole moment Q of +547 mb (Stone, IAEA, INDC(NDS)-0833, 2021). A site's number counts its element's sites in the structure's order.", "At Au1 the isomer shift comes out as +1.69 mm/s.", "At Au1 the calculation gives a contact hyperfine field of −2.1 T, counted as positive along the crystal's net spin moment.", "At Au2 the isomer shift comes out as +2.65 mm/s.", "At Au2 the calculation gives a contact hyperfine field of −59.9 T, counted as positive along the crystal's net spin moment.", "At Au3 the isomer shift comes out as +2.95 mm/s.", "At Au3 the calculation gives a contact hyperfine field of −60.7 T, counted as positive along the crystal's net spin moment.", "By Löwdin's projections in the DFT code, Au1's d orbitals hold 9.75 electrons, and dxy + dx²−y² − (dxz + dyz)/2 − dz² is +0.02, with z along the axis of Vzz; Au2's d orbitals hold 9.69 electrons, and dxy + dx²−y² − (dxz + dyz)/2 − dz² is 0.00, with z along the axis of Vzz; Au3's d orbitals hold 9.65 electrons, and dxy + dx²−y² − (dxz + dyz)/2 − dz² is −0.01, with z along the axis of Vzz. These counts move charge from anions to cations, so they compare only between sites with like neighbours, and to about 0.03 electron. A positive imbalance makes Vzz more positive, but uneven p orbitals, which aren't counted, often outweigh it.", "The isomer shift is against a source in Pt, from the density at the nucleus by a straight line that is fitted to the measured shifts of 12 sites. It misses those by nearly a fifth of their range, so the shift isn't given as a value."]}, "run_times": {"this_property": ["r²SCAN single point with electric field gradients (10 atoms, 2,400 k-points, spin-polarised): 3.4 min on 16 vCPUs (Intel Xeon).", "r²SCAN single point with electric field gradients on a coarser k-mesh as a check (10 atoms, 1,176 k-points, spin-polarised): 71 s on 16 vCPUs (Intel Xeon).", "r²SCAN single point (10 atoms, 576 k-points, spin-polarised): 65 s on 16 vCPUs (AMD EPYC).", "Together these used 91 vCPU-minutes."]}}